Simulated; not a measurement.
{"formula": "Ti6MnRu5", "space_group": "Immm", "property": "orbital make-up of the electronic states", "method": {"name": "r²SCAN, with Löwdin's projections of the states", "program": "our DFT code", "known_error": "In our tests on 61 crystals, our DFT code and VASP agreed within 0.05 eV on a centre and 1 point on a share nine times in ten, but another choice of orbitals often changes a share by 10 to 60% of itself, and typically moves a centre by 0.1 eV, or by 0.3 for an early metal's d and 0.7 for a metal's p."}, "notes": ["Our DFT code projects the states on free atoms' orbitals, made orthogonal by Löwdin's method, and our own script averages over energy, so counts and shares are approximate.", "A shell's centre is the mean energy of the middle 80% of its filled states, over all its element's atoms, and its marks are the means around their 10% and 90% points. Its count includes its share of the bonds, so a formally empty shell has one too.", "Energies are from the Fermi level, and states are counted down to −12 eV, or −17 for Ti 3d. A shell may have gaps between its marks, so its centre is a mean and needn't be a level. Weight in a distant band can pull a mark far out, and the centre too.", "Densities of states are of both spins, and are converged to about 5%, except beside narrow peaks and in dips. Those at the Fermi level are averaged over about 0.1 eV, so beside a steep edge they take in its tail.", "The rest of the states lies in shells that aren't named, such as most elements' outer s, or in no orbital, as between the atoms. Most metals' empty p shells aren't projected on, so their neighbours' counts and shares take in part of that weight."], "structure": {"cell": {"a": 4.315, "b": 6.1, "c": 12.936}, "sites": [["Ti", "4g", 0, 0.2445, 0], ["Ti", "8l", 0, 0.253, 0.3359], ["Mn", "2b", 0, 0.5, 0.5], ["Ru", "2c", 0.5, 0.5, 0], ["Ru", "4i", 0, 0, 0.1665], ["Ru", "4j", 0.5, 0, 0.3332]], "relaxed_in": "r²SCAN", "starting_structure": "a calculated one from the Alexandria database"}, "values": {"filled_shells": {"Ti 3d": {"electrons_per_atom": 2.8, "centre_eV": -2.32, "lower_mark_eV": -4.2, "upper_mark_eV": -0.7}, "Mn 3d": {"electrons_per_atom": 6.0, "centre_eV": -1.23, "lower_mark_eV": -3.0, "upper_mark_eV": -0.5}, "Ru 4d": {"electrons_per_atom": 7.4, "centre_eV": -2.77, "lower_mark_eV": -4.3, "upper_mark_eV": -1.2}}, "states_at_the_fermi_level_per_eV_per_atom": 0.24, "mean_states_per_eV_per_atom_in_ranges_from_the_fermi_level": {"−1.5 to 0 eV": 0.96, "−0.3 to 0 eV": 0.31, "0 to 0.3 eV": 0.23, "0 to 1.5 eV": 0.71}, "shares_at_the_fermi_level_percent": {"Ti 3d": 42, "Ru 4d": 18, "Mn 3d": 7, "the rest": 33}, "states_at_the_fermi_level_per_eV_per_atom_of_its_element": {"Ti 3d": 0.21, "Mn 3d": 0.21, "Ru 4d": 0.1}}, "ground_state": {"method": "r²SCAN", "program": "our DFT code", "energy_above_hull_meV_per_atom": 0, "magnetic_order": "none"}, "notes_on_the_results": {"notes": ["Within 1.5 eV of the Fermi level the density of states, per eV and atom and averaged over about 0.1 eV, is highest (2.67) at the upper end of that range. Within 1.5 eV of the Fermi level it is lowest (0.16) at +0.35 eV."]}, "run_times": {"this_property": ["Our DFT code, r²SCAN single point with density of states (12 atoms, 9×9×9 k-mesh, 16×16×16 k-mesh for the density of states): 65 s on 16 vCPUs (AMD EPYC)."]}}